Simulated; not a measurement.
{"formula": "Y4MgRu2Cu", "space_group": "R-3m", "property": "Mössbauer parameters", "of": {"nucleus": "99Ru"}, "method": {"name": "r²SCAN", "program": "dft", "known_error": "In our tests its isomer shifts missed 11 measured ones by 0.06 mm/s on average, of a range of 1.9."}, "notes": ["The parameters are for atoms at rest. Velocities are for the γ ray of 89.4 keV. The coupling is eQVzz, for the excited level's tabulated quadrupole moment Q of +231 mb (Stone, IAEA, INDC(NDS)-0833, 2021).", "The isomer shift is against Ru metal, from the density at the nucleus by a straight line that is fitted to the measured shifts of 11 sites. Four of those are complex ions, which we calculated in salts of our own choice. We haven't compared this nucleus's calculated couplings with measured ones."], "values": {"sites": {"Ru": {"isomer_shift_mm_per_s": 0.04, "quadrupole_coupling_mm_per_s": -0.05, "Vzz_1e21_V_per_m2": -0.64, "asymmetry": 0, "Vzz_axis": "along c (towards a neighbouring Y)"}}}, "structure": {"cell": {"a": 4.928, "c": 24.198}, "sites": [["Y", "6c", 0, 0, 0.1289], ["Y", "6c", 0, 0, 0.3796], ["Mg", "3a", 0, 0, 0], ["Ru", "6c", 0, 0, 0.252], ["Cu", "3b", 0, 0, 0.5]], "relaxed_in": "r²SCAN", "starting_structure": "a calculated one from the Alexandria database"}, "ground_state": {"method": "r²SCAN", "program": "dft", "energy_above_hull_meV_per_atom": 50, "magnetic_order": "none"}, "notes_on_the_results": {"notes": ["By Löwdin's projections, Ru's d orbitals hold 7.61 electrons, and dxy + dx²−y² − (dxz + dyz)/2 − dz² is 0.00, with z along the axis of Vzz. These counts move charge from anions to cations, so they compare only between sites with like neighbours, and to about 0.03 electron. A positive imbalance makes Vzz more positive, but uneven p orbitals, which aren't counted, often outweigh it."]}, "run_times": {"this_property": ["r²SCAN single point with electric field gradients, 2 runs (8 atoms): 9 s (1,323 k-points) and 18 s (2,704 k-points) on 16 vCPUs (AMD EPYC).", "r²SCAN single point (8 atoms, 500 k-points): 17 s on 4 vCPUs (AMD EPYC).", "Together these used 8.3 vCPU-minutes."]}}